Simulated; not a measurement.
{"property": "migration barrier, by several methods", "host": "BN", "host_structure": "zinc-blende", "defect": "interstitial Ta", "charge": 2, "unpaired_electrons": 1, "definition": "The highest point of the lowest path that was found on which the guest can travel without end in at least one direction, counted from the defect's lowest form (a form is a relaxed local minimum), at a fixed charge and spin. As for diffusion in equilibrium, the path needn't pass through that form, though a guest that starts there has to get out of it first. The guest may take a host atom's site while that atom stays beside it (within 3.3 Å for the lowest form, unless the path has a lower one, and about 4.7 Å on the way, or 0.3 Å more in the larger cell). It leaves out the energy to form the defect, and any trapping at others. That path is r²SCAN's, for travel in all three dimensions. A rough first look in r²SCAN tried the charges +5, +4, +3 and +2. This one was taken as the lowest of those over part of the gap. It needn't be the stable one at a given Fermi level.", "in_every_method": "The structures are r²SCAN's, in fixed supercells on the host's r²SCAN lattice, and the other methods' values are at those. A method shares the doubts of those that it builds on. There is no zero-point, thermal or spin–orbit term, and the two functionals have no added dispersion term. The number of unpaired electrons is held. A charged cell has a uniform background, and no correction, which would nearly cancel in a barrier.", "check_against_measurements": "Only the two functionals were set against measurements of anything like this defect. The search can miss a lower form or path, which no later method would mend, and a measured barrier can include trapping or be along a harder direction.", "methods": [{"method": "r²SCAN", "program": "dft", "how": "Plane-wave PAW DFT, on the host's r²SCAN lattice, with the supercell fixed and all atoms free. Forms were relaxed from many starts and joined by climbing-image elastic bands, in r²SCAN at 420 eV, in 128 sites with one mean-value k-point. The search then went on from its low forms and hops in 432 sites with the Γ point. In all it took 147 relaxations and 152 bands in r²SCAN. r²SCAN's barrier is from single points on the deciding structures, at 520 eV with one mean-value k-point. Those runs were made earlier, and aren't among the times below.", "known_error": "It missed 10 loosely measured barriers of interstitials, most in nitrides, by 0.43 eV on average (at worst 1.15 too low).", "barrier_eV": 2.36}, {"method": "HSE06", "program": "dft", "how": "r²SCAN's value, plus the change from r²SCAN to HSE06 in self-consistent single points, in 128 sites at 520 eV with one mean-value k-point.", "known_error": "With its own structures it did about as well as r²SCAN on those.", "barrier_eV": 2.32}, {"method": "RPA+ on r²SCAN's orbitals", "program": "dft", "how": "r²SCAN's value, plus the change from r²SCAN to exact exchange with random-phase correlation and a local short-range correction, evaluated once on r²SCAN's orbitals. That is for the whole cell of 128 sites at 500 eV, without the cores' correlation, at the one k-point (½, ½, 0).", "known_error": "It wasn't checked on this sort of defect, and was no nearer than r²SCAN to other guests' measured barriers. Another k-point moved its change by up to 0.24 eV in a test with a small gap, and by 0.03 or less in four others.", "barrier_eV": 2.35, "each_run_with_its_scf": ["19.6 minutes on 32 vCPUs, with 27 GiB", "19.6 minutes on 32 vCPUs, with 27 GiB"]}, {"method": "RPA+ on HSE06's orbitals", "program": "dft", "how": "HSE06's value, plus the change from HSE06 to exact exchange with random-phase correlation and a local short-range correction, evaluated once on HSE06's orbitals. That is for the whole cell of 128 sites at 500 eV, without the cores' correlation, at the one k-point (½, ½, 0).", "known_error": "It wasn't checked on this sort of defect, and was no nearer than r²SCAN to other guests' measured barriers. Other k-points moved its change by up to 0.05 eV in five hops in Si and Ge.", "barrier_eV": 2.36, "each_run_with_its_scf": ["25.0 minutes on 32 vCPUs, with 34 GiB", "30.5 minutes on 32 vCPUs, with 34 GiB"]}, {"method": "CCSD(T) embedded in RPA+", "program": "dft", "how": "The value in RPA+ on HSE06's orbitals, plus the change when coupled cluster with singles, doubles and perturbative triples replaces it for a region around the defect, in the same cell and at the same k-point. It keeps about 8 to 11 virtual natural orbitals for each occupied one, with an MP2 correction for more. The rest of the crystal stays in RPA+.", "known_error": "It wasn't checked on this sort of defect, and was no nearer than r²SCAN to other guests' measured barriers. A larger region or more virtual orbitals moved it by up to 0.03 eV in five simple closed-shell hops.", "why_null": "It wasn't run, since a region of whole shells, with all the nearest neighbours of the atoms that change, would have over about 33 occupied orbitals, the limit that was set for these machines' memory.", "barrier_eV": null}], "structures": {"about": "r²SCAN's places in the smaller cell, in Å, of the atoms near the change, at the minimum and then at the saddle, where like atoms are paired by nearness. The saddle needn't lie beside the minimum, so the arrows needn't show a single hop, and an atom's periodic image may be nearer to the guest than the place that is shown.", "unit_cell_ang": [[3.61, 0.0, 0.0], [0.0, 3.61, 0.0], [0.0, 0.0, 3.61]], "supercell_ang": [[0.0, 7.219, 7.219], [7.219, 0.0, 7.219], [7.219, 7.219, 0.0]], "atoms": ["Ta 0.00 0.00 0.00 → 1.04 0.43 0.78", "B 0.68 1.48 -1.70 → -0.12 1.57 -1.83", "B -0.79 1.32 -1.59 → -0.45 -0.19 -0.36", "N 1.49 0.72 -0.90 → 0.62 0.54 -1.11", "N -1.08 -1.29 -0.94 → -1.06 -1.28 -0.91", "N 1.00 2.46 -2.66 → 0.85 2.42 -2.63", "N -1.16 0.56 -2.74 → -1.01 0.63 -2.69", "B 2.02 1.61 0.14 → 2.27 1.83 0.16", "N -1.15 2.48 -0.77 → -0.97 2.44 -0.83", "B 1.99 -0.35 -1.79 → 1.71 -0.30 -1.79", "N -1.15 0.82 1.18 → -1.04 0.63 0.93", "B 1.80 -0.29 1.92 → 1.75 -0.74 2.15", "N 0.96 -1.33 1.06 → 0.94 -1.49 1.22", "N 2.73 0.62 1.03 → 2.99 0.87 0.90", "B -1.99 -0.35 -1.77 → -1.93 -0.28 -1.81", "N 0.85 2.40 0.95 → 0.87 2.50 1.03", "B -0.07 1.60 1.97 → -0.13 1.64 2.02", "N 0.84 0.62 2.78 → 0.82 0.61 2.86", "B -2.03 1.59 0.15 → -1.91 1.57 0.05", "N 2.77 0.60 -2.69 → 2.65 0.62 -2.62", "N 2.78 2.51 -0.80 → 2.76 2.53 -0.92", "B 1.84 1.50 -3.58 → 1.75 1.51 -3.53", "B 1.84 3.38 -1.70 → 1.76 3.34 -1.74", "N -2.84 0.61 -0.81 → -2.78 0.62 -0.85", "B -1.94 1.53 -3.59 → -1.87 1.53 -3.55", "N 2.73 -1.23 -0.82 → 2.60 -1.13 -0.76", "B -1.93 3.37 -1.73 → -1.88 3.35 -1.72", "N 0.86 -1.15 -2.60 → 0.84 -1.22 -2.66", "B -0.05 3.31 -3.51 → -0.06 3.30 -3.50", "B -0.05 -2.12 -1.75 → -0.05 -2.12 -1.76", "B -1.88 -2.12 0.09 → -1.87 -2.11 0.09", "B 3.64 1.54 -1.73 → 3.61 1.52 -1.76", "N -2.80 2.43 -2.64 → -2.77 2.44 -2.62", "B -0.07 -0.28 -3.54 → -0.07 -0.29 -3.56", "B 3.62 -0.30 0.09 → 3.65 -0.24 0.07", "B -0.07 3.33 0.08 → -0.06 3.35 0.06", "B -1.91 -0.28 1.95 → -1.88 -0.32 1.90", "B 1.80 -2.15 0.08 → 1.77 -2.17 0.13", "N -2.76 -1.18 0.99 → -2.76 -1.19 0.98", "N 0.86 0.62 -4.42 → 0.85 0.61 -4.43", "N -0.95 2.41 -4.42 → -0.95 2.43 -4.42", "B -0.04 -2.14 1.92 → -0.09 -2.20 1.96", "N 0.85 4.21 -0.82 → 0.86 4.22 -0.82", "N -0.95 4.20 -2.61 → -0.96 4.23 -2.61", "B -3.71 1.53 -1.73 → -3.68 1.53 -1.73", "N 4.49 0.62 -0.82 → 4.51 0.63 -0.85", "B 3.59 1.53 1.90 → 3.68 1.59 1.95", "N 0.85 -2.99 -0.82 → 0.85 -2.99 -0.81", "N -0.95 -2.99 0.99 → -0.95 -3.00 0.99", "N -0.95 -1.19 2.79 → -0.97 -1.20 2.80", "B 1.75 1.53 3.69 → 1.78 1.53 3.72", "N 2.66 -1.19 2.80 → 2.76 -1.29 2.90", "B 1.77 3.34 1.89 → 1.79 3.37 1.93", "B -0.05 -0.29 3.70 → -0.08 -0.31 3.73", "B -3.70 -0.29 0.10 → -3.67 -0.29 0.08", "N 2.65 2.43 2.78 → 2.68 2.44 2.81"]}, "run_times": ["r²SCAN single point, in the DFT code, 2 runs (129 atoms): 11 to 15 s each on 16 vCPUs (AMD EPYC).", "HSE06 single point, in the DFT code, 2 runs (129 atoms): 79 to 148 s each on 16 vCPUs (AMD EPYC, Intel Xeon).", "RPA+ single point on r²SCAN's orbitals, in the DFT code, 2 runs (129 atoms): 1,178 to 1,179 s each on 32 vCPUs (AMD EPYC).", "RPA+ single point on HSE06's orbitals, in the DFT code, 2 runs (129 atoms): 1,503 to 1,830 s each on 32 vCPUs (AMD EPYC, Intel Xeon)."]}